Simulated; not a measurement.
{"formula": "NbFeSb", "space_group": "F-43m", "property": "Pockels effect", "method": {"name": "r²SCAN perturbation theory for χ⁽²⁾, the Raman tensors, the Born charges and the vibrations at Γ, in a clamped cell at 0 K and at low optical frequency", "program": "The DFT code, with our own scripts for combining those by Veithen, Gonze and Ghosez's formula", "known_error": "In our tests on three crystals whose gaps in r²SCAN are under 1.5 eV, CdSe's r was 0.9 times the measured one, GaAs's 1.4 times, and CuCl's had the wrong sign."}, "notes": ["r is in Voigt's notation, with x, y and z along a, b and c. Symmetry gives the entries that aren't listed, and all change sign in the inverted crystal.", "Each largest value is over all polarisations of the light and directions of the field. The field's sense, which isn't given, is the one that makes r positive, and its parts' signs follow that.", "A field E changes the refractive index n by −n³rE/2.", "A direction in square brackets is a lattice vector's.", "The values leave out spin–orbit coupling."], "caution": "The crystal's structure or ground state is in some doubt; see the notes after the results.", "structure": {"cell": {"a": 5.925}, "sites": [["Nb", "4a", 0, 0, 0], ["Fe", "4c", 0.25, 0.25, 0.25], ["Sb", "4b", 0.5, 0.5, 0.5]], "relaxed_in": "r²SCAN", "starting_structure": "a calculated one from the Materials Project"}, "values": {"largest_r_pm_per_V": 2.41, "largest_n3r_pm_per_V": 249, "largest_n3r_over_the_permittivity_along_the_field_pm_per_V": 6.1, "of_the_largest_r": {"light_polarised": "along [111]", "field": "along [111]", "electrons_part_pm_per_V": 1.19, "ions_part_pm_per_V": 1.22, "clamped_permittivity_along_the_field": 40.9, "vibrations_that_give_most": [{"frequency_cm-1": 266, "part_pm_per_V": 0.84, "kinetic_energy": "79% on Fe and 13% on Sb"}, {"frequency_cm-1": 209, "part_pm_per_V": 0.38, "kinetic_energy": "58% on Nb and 42% on Sb"}]}, "r_pm_per_V": {"r41": -2.09}, "electrons_parts_pm_per_V": {"r41": -1.03}, "ions_parts_pm_per_V": {"r41": -1.06}, "refractive_index": 4.695}, "ground_state": {"method": "r²SCAN", "program": "dft", "energy_above_hull_meV_per_atom": 0, "magnetic_order": "none"}, "notes_on_the_results": {"notes": ["The electrons' response keeps r²SCAN's own gap, which is about 0.7 eV on its k-mesh, though a mesh can miss the band edges. The cell is clamped, as above its acoustic resonances, so the part that a piezoelectric strain adds is left out.", "The product n³r is largest for about the same light and field as r.", "The ratio of n³r to the clamped permittivity along the field is largest for about the same light and field as r.", "The remaining notes are on the crystal's structure and ground state.", "Without spin–orbit coupling, a narrow gap in r²SCAN of a compound of Sb, Te, Hg or Tl can be too wide as well as too narrow."]}, "run_times": {"this_property": ["r²SCAN DFPT Raman tensors and χ⁽²⁾ with their ground state (3 atoms, 6×6×6 k-mesh, 8×8×8 k-mesh for the density and further k-points of its own for the field's response): 12 s on 16 vCPUs (Intel Xeon).", "r²SCAN DFPT Γ-point phonons, permittivity and Born charges with their ground state (3 atoms, 432 k-points, 432-point k-mesh for the density and further k-points of its own for the field's response): 15 s on 4 vCPUs (AMD EPYC).", "Together these used 4.2 vCPU-minutes."]}}